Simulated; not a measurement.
{"material": "amorphous Hf₅₅Al₄₀Zr₅ oxide", "family": "amorphous high-κ oxides", "design": {"base": "Hf", "second": "Zr", "second_percent": 5, "third": "Al", "third_percent": 40, "fourth": null, "fourth_percent": 0, "nitrogen": 0}, "nominal_atomic_percent": {"Al": 14.29, "Hf": 19.64, "O": 64.29, "Zr": 1.79}, "method": "One cell of this glass, which learned potentials quenched from the melt and DFT then relaxed. One cell's values scatter about the glass's. Springs kept the hot anions from pairing. So fast a quench leaves more disorder than a real glass has, and the composition may really crystallise or unmix. VASP then calculated the cells in r²SCAN+rVV10 at one k-point, without spin. A cell counts as relaxed if no force is over 0.15 eV/Å. A learned potential proposes how the ions follow a strain or a field, and directions in which it slides are pinned. That can leave one cell's modulus a fifth too high. The moduli are Voigt's averages, an upper bound. Neighbours are counted within 1.32 times the cation's usual distance to its three nearest anions, and their means are over the cations. The mean bond length averages each kind of bond's median. The formation energy is from the elements' crystals and molecules, whose runs had their own cutoff and k-meshes, with no correction. The electrons' responses are plain r²SCAN's. The spectrum is of independent electrons on a finer mesh, with the empty bands raised by HSE06's shift. Tauc's line is fitted where α is 30,000 to 200,000 per cm, and no gap is given where it ends well below the cells' lowest transitions. The index is at 633 nm, from ε∞ in a finite field, with that spectrum's dispersion.", "check_against_measurements": {"summary": "Against measurements on dense films and bulk glasses of oxides and oxynitrides, this method's mean error, and its root-mean-square error in a change, were: density 1% low and 5% (45 cases); Young's modulus 18% low and 21% (29 cases); index 1% high and 3% (34 cases); dielectric constant κ 3% low and 37% (76 cases); Tauc gap 13% low and 23% (31 cases, and 1 with no value). Over amorphous materials of all sorts, they were 1% high and 2% for 50 bond lengths, and 1% high and 13% for 53 coordination numbers. No formation energy or thermal conductivity was compared.", "properties": {"density": {"bar": "met", "least_change_taken_as_resolved": "12%"}, "Young's modulus": {"bar": "missed, with an error in a change of 21% (23% among films), against a bar of 11% and 64% for predicting no change", "least_change_taken_as_resolved": "26%"}, "refractive index": {"bar": "missed, with an error in a change of 4.1% among films, against a bar of 3.5% and 19% for predicting no change", "least_change_taken_as_resolved": "7%"}, "dielectric constant κ": {"bar": "missed, with an error in a change of 37% (45% among films), against a bar of 15% and 90% for predicting no change", "least_change_taken_as_resolved": "57%"}, "Tauc gap": {"bar": "missed, with an error in a change of 23%, against a bar of 9% and 39% for predicting no change", "least_change_taken_as_resolved": "26%"}, "mean bond length": {"bar": "missed, with an error in a change of 2.7% among films, against a bar of 2% and 22% for predicting no change", "least_change_taken_as_resolved": "4%"}, "mean coordination number": {"bar": "missed, with an error in a change of 13% (15% among films), against a bar of 10% and 69% for predicting no change", "least_change_taken_as_resolved": "17%"}}}, "atoms_in_the_cell": {"Al": 14, "Hf": 19, "O": 63, "Zr": 2}, "density_g_per_cm3": 7.216, "youngs_modulus_gpa": 155.546, "mean_coordination": 5.686, "mean_bond_length_angstrom": 2.016, "formation_energy_ev_per_atom": -3.514, "static_dielectric_constant": 14.905, "refractive_index": 1.969, "tauc_gap_ev": 5.631, "bulk_modulus_gpa": 128.385, "shear_modulus_gpa": 59.914, "electronic_dielectric_constant": 3.777, "hse06_gap_between_levels_at_gamma_ev": 5.402, "failures": [], "structure_from_the_learned_potential": {"cubic_cell_side_angstrom": 10.482, "positions_angstrom": {"Al": [[3.534, 3.06, 0.594], [2.301, 0.267, 2.534], [2.538, 0.344, 9.972], [5.43, 7.265, 7.398], [0.573, 7.383, 9.195], [1.347, 5.227, 5.936], [9.926, 7.522, 1.842], [9.785, 9.854, 0.555], [2.174, 8.104, 7.109], [8.078, 2.159, 1.238], [10.328, 4.889, 0.385], [3.508, 2.137, 3.871], [0.431, 2.864, 2.834], [0.423, 1.842, 0.119]], "Hf": [[4.068, 9.408, 5.073], [7.453, 5.371, 0.369], [8.692, 5.365, 3.643], [9.306, 2.983, 5.437], [5.25, 0.546, 1.403], [8.424, 5.293, 7.687], [8.397, 1.286, 8.628], [6.323, 2.063, 5.985], [5.696, 3.223, 9.1], [3.14, 5.812, 9.876], [5.995, 3.881, 2.828], [0.842, 8.177, 4.202], [4.151, 4.561, 5.664], [8.736, 0.183, 3.485], [10.475, 10.071, 6.588], [1.85, 2.555, 7.175], [8.065, 8.37, 8.676], [4.767, 10.424, 8.153], [2.813, 5.967, 2.679]], "O": [[7.441, 3.603, 4.385], [5.874, 8.657, 4.644], [9.542, 6.945, 8.294], [3.54, 9.373, 9.425], [6.078, 8.827, 8.209], [7.069, 1.133, 2.323], [0.809, 8.93, 8.021], [1.947, 1.996, 2.906], [3.956, 8.556, 6.942], [3.289, 0.041, 1.146], [4.732, 6.734, 8.981], [7.146, 7.354, 10.324], [2.162, 2.12, 10.459], [1.903, 9.383, 5.667], [9.311, 5.887, 1.484], [7.967, 3.781, 1.912], [6.81, 4.865, 8.92], [10.24, 8.128, 0.138], [3.465, 7.798, 3.779], [2.787, 4.558, 1.296], [10.329, 4.174, 3.851], [5.027, 2.917, 4.535], [2.751, 2.413, 5.49], [0.267, 3.992, 6.617], [1.076, 5.87, 10.201], [3.758, 0.363, 3.64], [7.47, 2.336, 10.096], [9.853, 1.772, 3.739], [8.668, 9.999, 7.419], [4.693, 5.329, 3.473], [2.63, 4.539, 7.029], [7.232, 6.886, 7.394], [6.953, 6.01, 2.672], [1.072, 9.69, 2.957], [1.154, 7.051, 2.448], [9.063, 9.143, 2.083], [9.57, 7.147, 3.709], [5.763, 4.323, 0.775], [8.503, 10.077, 9.834], [1.245, 6.978, 5.927], [3.922, 6.917, 1.029], [7.868, 1.061, 5.138], [8.105, 2.925, 7.118], [2.371, 5.015, 4.466], [5.806, 10.191, 10.198], [4.945, 6.24, 6.059], [0.178, 3.358, 1.152], [4.418, 2.53, 2.224], [2.875, 1.03, 8.176], [5.55, 8.914, 1.881], [5.267, 3.511, 7.059], [2.185, 6.975, 8.468], [9.069, 4.73, 9.678], [9.754, 9.442, 4.85], [9.516, 1.137, 1.249], [6.286, 1.389, 8.031], [0.211, 1.526, 6.383], [8.772, 5.211, 5.685], [4.747, 1.868, 10.343], [4.981, 0.464, 6.109], [3.816, 3.999, 9.453], [0.864, 0.059, 0.029], [10.196, 2.01, 8.997]], "Zr": [[5.495, 7.425, 3.215], [5.154, 8.255, 10.357]]}}, "structure_relaxed_by_dft": {"cubic_cell_side_angstrom": 10.45, "positions_angstrom": {"Al": [[3.53, 3.038, 0.578], [2.277, 0.258, 2.521], [2.529, 0.325, 9.941], [5.419, 7.251, 7.365], [0.581, 7.366, 9.169], [1.332, 5.224, 5.923], [9.881, 7.495, 1.839], [9.743, 9.819, 0.561], [2.175, 8.092, 7.097], [8.054, 2.149, 1.241], [10.304, 4.871, 0.381], [3.478, 2.123, 3.872], [0.428, 2.862, 2.826], [0.424, 1.828, 0.115]], "Hf": [[4.053, 9.387, 5.073], [7.428, 5.349, 0.36], [8.644, 5.341, 3.616], [9.271, 2.984, 5.416], [5.235, 0.527, 1.411], [8.414, 5.269, 7.655], [8.38, 1.285, 8.588], [6.3, 2.057, 5.955], [5.683, 3.212, 9.07], [3.142, 5.79, 9.839], [5.964, 3.847, 2.805], [0.818, 8.149, 4.196], [4.136, 4.545, 5.637], [8.729, 0.173, 3.487], [0.028, 10.066, 6.575], [1.829, 2.575, 7.188], [8.055, 8.349, 8.629], [4.766, 10.416, 8.157], [2.803, 5.954, 2.663]], "O": [[7.399, 3.58, 4.366], [5.868, 8.645, 4.653], [9.525, 6.927, 8.26], [3.542, 9.34, 9.398], [6.062, 8.806, 8.179], [7.037, 1.146, 2.331], [0.816, 8.911, 8.016], [1.935, 1.991, 2.899], [3.944, 8.518, 6.923], [3.278, 0.019, 1.147], [4.734, 6.701, 8.948], [7.152, 7.333, 10.285], [2.157, 2.102, 10.43], [1.897, 9.368, 5.654], [9.282, 5.856, 1.476], [7.942, 3.771, 1.911], [6.795, 4.853, 8.887], [10.204, 8.098, 0.142], [3.458, 7.78, 3.769], [2.789, 4.538, 1.286], [10.293, 4.17, 3.839], [5.001, 2.894, 4.509], [2.739, 2.427, 5.49], [0.237, 4.019, 6.631], [1.083, 5.856, 10.178], [3.73, 0.355, 3.632], [7.459, 2.329, 10.069], [9.832, 1.771, 3.737], [8.663, 9.984, 7.391], [4.669, 5.3, 3.47], [2.616, 4.543, 7.013], [7.22, 6.871, 7.357], [6.911, 5.976, 2.626], [1.024, 9.678, 2.951], [1.145, 7.035, 2.441], [9.002, 9.105, 2.076], [9.52, 7.128, 3.696], [5.737, 4.265, 0.746], [8.477, 10.053, 9.802], [1.246, 6.974, 5.908], [3.91, 6.896, 1.029], [7.855, 1.06, 5.131], [8.085, 2.93, 7.104], [2.346, 5.009, 4.45], [5.819, 10.146, 10.173], [4.942, 6.232, 6.017], [0.173, 3.341, 1.146], [4.394, 2.499, 2.198], [2.839, 1.014, 8.141], [5.538, 8.886, 1.894], [5.254, 3.507, 7.028], [2.186, 6.95, 8.439], [9.054, 4.713, 9.642], [9.72, 9.417, 4.863], [9.492, 1.128, 1.261], [6.293, 1.393, 8.002], [0.221, 1.552, 6.346], [8.721, 5.189, 5.648], [4.718, 1.816, 10.27], [4.959, 0.473, 6.102], [3.792, 3.966, 9.402], [0.855, 0.045, 0.03], [10.194, 2.009, 8.947]], "Zr": [[5.481, 7.397, 3.236], [5.164, 8.222, 10.329]]}}, "run_times": ["melt and quench on the learned potential PET-MAD-S 1.6 (with VASP's single points, to correct its pressure), 6 runs (98 to 101 atoms): 6,598 to 7,350 s each on 4 vCPUs (AMD EPYC).", "r²SCAN+rVV10 relaxation in VASP, 6 runs (98 to 101 atoms): 212 to 1,112 s each on 16 vCPUs (AMD EPYC, Intel Xeon).", "r²SCAN response to a field in VASP, 4 runs (98 to 101 atoms): 732 to 1,184 s each on 16 vCPUs (AMD EPYC, Intel Xeon).", "r²SCAN+rVV10 force constants in VASP, 4 runs (98 to 101 atoms): 589 to 832 s each on 16 vCPUs (AMD EPYC, Intel Xeon).", "r²SCAN+rVV10 elastic constants in VASP, 6 runs (98 to 101 atoms): 759 to 1,332 s each on 16 vCPUs (AMD EPYC, Intel Xeon).", "HSE06 levels in VASP, 4 runs (98 to 101 atoms): 172 to 254 s each on 16 vCPUs (AMD EPYC, Intel Xeon).", "r²SCAN optical spectrum in VASP, 4 runs (98 to 101 atoms): 576 to 1,096 s each on 16 vCPUs (AMD EPYC, Intel Xeon)."]}